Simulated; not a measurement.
{"formula": "Sc3Ni8Sb", "space_group": "R3m", "property": "Bader charges", "method": {"name": "r²SCAN, with Bader's analysis of the density", "program": "our DFT code", "known_error": "In our tests on over 100 crystals, our DFT code's and VASP's mean charges of an element differed by 0.01 e in the median, and by about 0.3 e at most, in perchlorates, where our DFT code's match a calculation with all the electrons."}, "notes": ["Sites are numbered by element in the order of the structure's list, and are given only where an element's atoms differ by 0.05 e or more.", "A Bader charge is not an oxidation state: in a salt it's usually smaller, and in an alloy it also counts how the atoms share the space.", "Our own script averages the atoms' charges, and gives any maximum of the density on a bond between two like atoms of a non-metal or metalloid to those atoms.", "Electrons between the atoms, as in an electride, count as an atom's unless the density has a maximum there.", "The values leave out spin–orbit coupling."], "caution": "The crystal's structure or ground state is in some doubt; see the notes after the results.", "structure": {"cell": {"a": 4.844, "c": 23.766}, "sites": [["Sc", "3a", 0, 0, 0], ["Sc", "3a", 0, 0, 0.1261], ["Sc", "3a", 0, 0, 0.5036], ["Ni", "3a", 0, 0, 0.3134], ["Ni", "3a", 0, 0, 0.813], ["Ni", "9b", 0.1661, 0.8339, 0.3982], ["Ni", "9b", 0.1671, 0.8329, 0.8952], ["Sb", "3a", 0, 0, 0.6283]], "relaxed_in": "r²SCAN", "starting_structure": "a calculated one from the Alexandria database"}, "values": {"mean_charges_e": {"Sc": 1.53, "Ni": -0.54, "Sb": -0.23}, "charges_of_unlike_sites_e": {"Ni1": -0.39, "Ni2": -0.64, "Ni3": -0.61, "Ni4": -0.5}, "mean_basin_volumes_Å3": {"Sc": 10.4, "Ni": 13.6, "Sb": 20.7}}, "ground_state": {"method": "r²SCAN", "program": "our DFT code", "energy_above_hull_meV_per_atom": 94, "magnetic_order": "antiferromagnetic", "kind_of_order_is_decided_in_this_method": false}, "notes_on_the_results": {"notes": ["The remaining notes are on the crystal's structure and ground state.", "The magnetic order is undecided, since the lowest states are too close to rank with confidence. Only some starts reach its moments, and DFT often gives such a metal moments that the real one lacks, so this one's may not be real."]}, "run_times": {"this_property": ["Our DFT code, r²SCAN single point with Bader charges (24 atoms, 392 k-points, spin-polarised): 4.7 min on 16 vCPUs (Intel Xeon)."]}}